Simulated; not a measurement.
{"formula": "EuO", "space_group": "Fm-3m", "property": "the f ion's valence, multiplet and levels, and the gap that they leave", "method": {"name": "the Hubbard-I limit, starting from the crystal as relaxed in r²SCAN", "program": "Elk 10.2.4; Quantum ESPRESSO 7.5 for the free ion's tabulated level and orbital", "run_in": "PBEsol", "as_run": ["Hubbard-I limit, from all-electron PBEsol without spin in Elk, with Eu's 4f electrons held in its core. The model omits their mixing with the bands, and their crystal field. The count is changed on every Eu at once, so a dilute one's levels may differ."], "by_quantity": ["band gap: PBEsol with Hubbard-I f levels", "effective moment of the f ion: the free ion's multiplets, at 300 K", "valence of the f ion: Hubbard-I limit"], "in_general": "All-electron PBEsol holds the f electrons in the core. Half an electron more or fewer gives the energy to gain or lose one. The free ion's multiplets are added, scaled to the lanthanides' measured spectra and ionisation energies (NIST). Mixing, crystal field and relaxation are left out. The loss energy is within 0.4 eV of EuO's and Ce₂O₃'s measured gaps, the gain energy 1 eV under Eu₂O₃'s (arXiv:1203.6771, cond-mat/0503667). Elk gives the crystal's levels, Quantum ESPRESSO the free ion's level and orbital, and TRIQS its multiplets. Our own scripts integrate the orbital's repulsion, add these up and choose the valence.", "caveats": ["The ground state's runs didn't search the filling of the open d or f shell, so a state of lower energy, perhaps with a gap, may have been missed.", "The f level, and any gap that it sets, moves by about 0.3 eV with the size of the sphere in which the f electrons are held."]}, "notes": ["Hubbard-I limit, from all-electron PBEsol without spin in Elk, with Eu's 4f electrons held in its core. The model omits their mixing with the bands, and their crystal field. The count is changed on every Eu at once, so a dilute one's levels may differ.", "The free ion's ground multiplet is ⁸S7/2, with g = 1.99 and a saturated moment of 7.0 μB, and the next lies 3.2 eV higher. Its effective moment at 300 K is 7.9 μB."], "values": {"f_ion's_valence_in_the_Hubbard-I_limit": 2, "energy_to_lift_an_f_electron_into_the_empty_bands_in_the_Hubbard-I_limit_in_eV": 0.9, "energy_to_bring_an_electron_from_the_filled_bands_into_the_f_shell_in_the_Hubbard-I_limit_in_eV": null, "gap_in_the_Hubbard-I_limit_where_it_is_zero_or_a_4f_level_sets_it_in_eV": 0.9, "PBEsol_gap_of_the_bands_other_than_f_at_the_valence_in_the_Hubbard-I_limit_in_eV": 2.4, "free_f_ion's_effective_moment_at_300_K_in_μB": 7.9}, "structure": {"cell": {"a": 5.047}, "sites": [["Eu", "4a", 0, 0, 0], ["O", "4b", 0.5, 0.5, 0.5]], "relaxed_in": "r²SCAN", "starting_structure": "a measured one from the Crystallography Open Database"}, "notes_on_the_results": {"notes": ["Eu is divalent here, with seven 4f electrons. For each Eu, it would cost 0.9 eV to lift one into the empty bands. The cost of adding one to a divalent ion is too high to be calculated.", "With divalent Eu, the other bands have a gap of 2.4 eV, which PBEsol usually makes 1 to 2 eV too small. The smallest gap is that from 4f to the empty bands, here 0.9 eV."]}, "run_times": {"this_calculation": ["Elk, PBEsol all-electron ground state with f electrons in the core, 2 runs (2 atoms): 13 s each on 4 vCPUs (AMD EPYC)."]}}